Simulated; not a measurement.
{"formula": "TlCaInCl6", "space_group": "P-31c", "property": "band gap", "method": {"name": "HSE06, without phonons or spin–orbit coupling, but for the values that name the coupling", "program": "dft"}, "notes": ["HSE06's band edges were sought on its k-mesh, at points where the ground state's bands lie at or near their edges, and where its own levels pointed to a narrower gap. So a place that symmetry doesn't fix is usually taken from those bands, and is only rough.", "The change that spin–orbit coupling makes to the gap is from HSE06 made self-consistent with it.", "In our tests on five halides of Tl or Pb, HSE06's gap with the coupling was 0.4 to 1.0 eV narrower than the measured one.", "Coordinates of k are in the reciprocal axes of the conventional cell."], "values": {"band_gap_eV": 4.21, "gap_type": "indirect", "valence_top_at": "near k = (0.33, 0.33, 0.36)", "conduction_bottom_at": "Γ", "least_direct_gap_eV": 4.25, "least_direct_gap_at": "Γ", "band_gap_with_spin_orbit_eV": 4.16, "least_direct_gap_with_spin_orbit_eV": 4.21}, "structure": {"cell": {"a": 6.892, "c": 13.207}, "sites": [["Tl", "2b", 0, 0, 0], ["Ca", "2c", "1/3", "2/3", 0.25], ["In", "2d", "2/3", "1/3", 0.25], ["Cl", "12i", 0.0218, 0.3835, 0.638]], "relaxed_in": "r²SCAN+rVV10", "starting_structure": "a calculated one from the Alexandria database"}, "ground_state": {"method": "r²SCAN+rVV10", "program": "dft", "energy_above_hull_meV_per_atom": 26, "band_gap_eV": 3.59, "band_gap_with_spin_orbit_eV": 3.55, "magnetic_order": "none"}, "notes_on_the_results": {"on_the_method": {"known_error": "In our tests on ten ionic halides to which it gave 4 to 6 eV, HSE06 was 1.1 to 2.6 eV narrower than the measured band gap."}}, "run_times": {"this_property": ["HSE06 single point with band energies, 2 runs (18 atoms, 12 k-points): 16 s (bands at 1 k-point) and 43 s (bands at 4 k-points) on 16 vCPUs (Intel Xeon).", "HSE06+SOC single point with band energies (18 atoms, 12 k-points, bands at 1 k-point): 2.1 min on 32 vCPUs (Intel Xeon).", "Together these used 82 vCPU-minutes."]}}